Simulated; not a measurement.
{"formula": "Mg6Pd3Ag", "space_group": "P2_1/m", "property": "relaxed structure and formation energy", "method": {"name": "r²SCAN", "program": "dft", "known_error": "On alloys and other crystals with few anions or none in our tests, it missed measured formation enthalpies by 0.05 eV per atom and volumes by 1.5% on average. Its competing phases and elements may have used any of our builds. Put on one zero, their energies agreed within 0.13 meV per atom in nine of ten, but about one magnetic run in fifty ended in another state."}, "notes": ["A learned potential took the relaxation's first steps, and DFT finished it. No distortion of lower symmetry was looked for, except any that an order of spins or orbitals brings, so the crystal may be unstable against one.", "The hull is built from a list of measured and predicted phases of these elements, in the same method. Most of those were relaxed by a learned potential and then loosely by DFT, which in a few left the potential's cell as it was.", "In our tests the cohesive energies of 22 transition metals missed by 0.4 eV per atom on average, and a compound carries its elements' errors in proportion.", "The states at the Fermi level are averaged over about 0.1 eV.", "A label such as Mg1 counts that element's sites, in the structure's order.", "The formation energy is relative to hcp Mg, fcc Pd (ferromagnetic in r²SCAN, unlike the real metal; the moments lower that metal by about 10 meV per Pd atom) and fcc Ag.", "Our list of phases has no other structure of this formula, so none was compared."], "structure": {"cell": {"a": 8.033, "b": 4.552, "c": 9.704, "beta": 104.62}, "sites": [["Mg", "2e", 0.0344, 0.25, 0.4059], ["Mg", "2e", 0.236, 0.25, 0.9845], ["Mg", "2e", 0.3441, 0.25, 0.2994], ["Mg", "2e", 0.4287, 0.25, 0.6007], ["Mg", "2e", 0.6741, 0.25, 0.2087], ["Mg", "2e", 0.8712, 0.25, 0.8109], ["Pd", "2e", 0.1437, 0.25, 0.6966], ["Pd", "2e", 0.7409, 0.25, 0.5144], ["Pd", "2e", 0.9598, 0.25, 0.1061], ["Ag", "2e", 0.5527, 0.25, 0.8994]], "relaxed_in": "r²SCAN", "before_relaxation": {"source": "a calculated one from the Alexandria database", "space_group": "P2_1/m", "cell": {"a": 8.006, "b": 4.631, "c": 9.811, "beta": 104.92}, "sites": [["Mg", "2e", 0.0336, 0.25, 0.4067], ["Mg", "2e", 0.2361, 0.25, 0.9854], ["Mg", "2e", 0.3438, 0.25, 0.3004], ["Mg", "2e", 0.429, 0.25, 0.6008], ["Mg", "2e", 0.6733, 0.25, 0.2088], ["Mg", "2e", 0.8704, 0.25, 0.8107], ["Pd", "2e", 0.144, 0.25, 0.6973], ["Pd", "2e", 0.7389, 0.25, 0.5156], ["Pd", "2e", 0.9596, 0.25, 0.1062], ["Ag", "2e", 0.5533, 0.25, 0.899]]}}, "values": {"formation_energy_eV_per_atom": -0.481, "energy_above_hull_meV_per_atom": 22, "cohesive_energy_eV_per_atom": 3.02, "band_gap_eV": 0.0, "states_at_fermi_level_per_eV_per_atom": 0.32, "unenhanced_sommerfeld_coefficient_mJ_per_K2_per_mol_of_atoms": 0.76, "density_g_per_cm3": 5.54, "volume_Å3_per_atom": 17.17, "magnetic_order": "none", "dimensions_of_bonding": 3, "is_polar": false, "nearest_neighbours_Å": {"Mg–Pd": 2.67, "Mg–Ag": 2.82, "Mg–Mg": 2.83}, "neighbours": {"Mg1": "7 Pd at 2.73 to 2.89 Å and 7 Mg at 2.93 to 3.31 Å", "Mg2 and Mg5": "4 Pd at 2.70 to 2.88 Å, 3 Ag at 2.87 to 2.94 Å and 6 Mg at 2.96 to 3.28 Å", "Mg3": "8 Mg at 2.83 to 3.00 Å, 4 Pd (2 at 3.09, 1 at 3.18 and 1 at 3.34 Å) and 2 Ag at 3.22 Å", "Mg4": "4 Pd (1 at 2.68, 2 at 2.74 and 1 at 2.84 Å), 1 Ag at 2.82 Å and 6 Mg at 2.83 to 3.25 Å", "Mg6": "5 Pd at 2.67 to 2.80 Å, 7 Mg at 2.90 to 3.31 Å and 1 Ag at 2.90 Å", "Pd1": "8 Mg at 2.68 to 2.74 Å [cube]", "Pd2": "11 Mg at 2.74 to 3.34 Å and 3 Pd (1 at 3.27 and 2 at 3.35 Å)", "Pd3": "9 Mg (8 at 2.67 to 2.82 and 1 at 3.18 Å)", "Ag": "10 Mg at 2.82 to 3.22 Å and 2 Ag at 3.25 Å"}, "shortest_distances_of_other_pairs_Å": {"Pd–Pd": 3.22, "Pd–Ag": 3.38}, "lowest_mixture_of_other_formulas": [{"formula": "Mg2Pd", "space_group": "Fd-3m", "share_of_atoms": 0.6, "formation_energy_eV_per_atom": -0.528, "structure_is_from": "the Materials Project"}, {"formula": "Mg3PdAg2", "space_group": "P4/mmm", "share_of_atoms": 0.257, "formation_energy_eV_per_atom": -0.381, "structure_is_from": "Alexandria"}, {"formula": "Mg5Pd4Ag", "space_group": "P4/mmm", "share_of_atoms": 0.143, "formation_energy_eV_per_atom": -0.617, "structure_is_from": "Alexandria"}], "energy_above_that_mixture_meV_per_atom": 22}, "notes_on_the_results": {"notes": ["No lower state came from starting with parallel spins."]}, "run_times": {"relaxation_and_ground_state": ["The learned potential PET-MAD, first guess at the structure, which DFT may not use (20 atoms): 10 s on 4 vCPUs (AMD EPYC).", "r²SCAN single point (20 atoms, 30 k-points, spin-polarised): 48 s on 4 vCPUs (Intel Xeon).", "r²SCAN single point, 4 runs (20 atoms): from 8 s (96 k-points, light settings) to 28 s (96 k-points, spin-polarised, light settings) on 16 vCPUs, summing to 64 s.", "r²SCAN relaxation, 2 runs (20 atoms, 5 steps): 17 s (120 k-points) and 26 s (270 k-points) on 16 vCPUs (AMD EPYC).", "r²SCAN single point with band energies (20 atoms, 140 k-points, bands at 195 k-points): 28 s on 16 vCPUs (AMD EPYC).", "Together these used 40 vCPU-minutes."]}}